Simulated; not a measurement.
{"formula": "Bi2CoTiO6", "space_group": "Pm", "property": "electric field gradients and quadrupole couplings", "method": {"name": "r²SCAN+U (U = 2.3 eV on Co and 1.4 eV on Ti)", "program": "dft", "known_error": "In our tests on 74 crystals, none a known magnet or with a U, 83 quadrupole couplings lay typically 10% from the measured ones, but small ones can be far off, and in four salts with nearly degenerate d orbitals Fe's Mössbauer splittings were mostly 1.6 to 3 times too large."}, "notes": ["The gradients are for atoms at rest. Vzz is the tensor's principal value of largest size. A coupling is the size of eQVzz/h, for the isotope's tabulated quadrupole moment Q (Stone, IAEA, INDC(NDS)-0833, 2021, and for Bi arXiv:2503.19488). A site's number counts its element's sites in the structure's order. The gradients are calculated with harder PAW data than usual, which can change the gradients at elements other than Bi by about a tenth.", "Spin–orbit coupling is left out, which can move the gradients at and beside Bi. In our tests it moved some heavy elements' by next to nothing, and Bi's in Bi₂Se₃ by over half.", "The gradients are those of the magnetic state, whose order, uneven filling of the orbitals or slight distortion can give a site a gradient or an asymmetry that the structure's symmetry forbids. Where it makes a site's atoms differ, the largest is given. An NQR line leaves out the hyperfine field of that order, which would split it.", "The remaining notes are on the crystal's structure and ground state.", "In our tests on oxides, the gap in r²SCAN with a U missed measured ones by 0.5 eV on average, and was about as often too wide as too narrow.", "With spin–orbit coupling a gap in r²SCAN+U is usually too narrow, so it needn't be nearer the real one than the gap without.", "r²SCAN+U can choose the wrong magnetic order, or give one to a crystal that really has none."], "caution": "Some of these results are doubtful; see the notes after them.", "structure": {"cell": {"a": 4.775, "b": 5.379, "c": 5.398, "beta": 91.08}, "sites": [["Bi", "1a", 0, 0, 0], ["Bi", "1b", 0.0402, 0.5, 0.546], ["Co", "1a", 0.4485, 0, 0.5591], ["Ti", "1b", 0.4376, 0.5, 0.0765], ["O", "1a", 0.8472, 0, 0.6255], ["O", "1b", 0.8069, 0.5, 0.0736], ["O", "2c", 0.2995, 0.258, 0.8271], ["O", "2c", 0.3113, 0.2625, 0.3163]], "relaxed_in": "r²SCAN+U (U = 2.3 eV on Co and 1.4 eV on Ti)", "starting_structure": "a calculated one from the Alexandria database"}, "values": {"sites": {"Bi1": {"Vzz_1e21_V_per_m2": -62.5, "asymmetry": 0.46, "Vzz_axis": "at 33° to its shortest bond (to O)", "isotope": "209Bi", "quadrupole_coupling_size_MHz": 637, "highest_NQR_line_MHz": 104}, "Bi2": {"Vzz_1e21_V_per_m2": -36.8, "asymmetry": 0.43, "Vzz_axis": "at 41° to its shortest bond (to O)", "isotope": "209Bi", "quadrupole_coupling_size_MHz": 375, "highest_NQR_line_MHz": 61.6}, "Co": {"Vzz_1e21_V_per_m2": -8.32, "asymmetry": 0.28, "isotope": "59Co", "quadrupole_coupling_size_MHz": 84.5, "highest_NQR_line_MHz": 18.0}, "Ti": {"Vzz_1e21_V_per_m2": -1.12, "asymmetry": 0.98, "isotope": "49Ti", "quadrupole_coupling_size_MHz": 6.66, "highest_NQR_line_MHz": 1.28}, "O1": {"Vzz_1e21_V_per_m2": 3.69, "asymmetry": 0.5, "isotope": "17O", "quadrupole_coupling_size_MHz": 2.28, "highest_NQR_line_MHz": 0.655}, "O2": {"Vzz_1e21_V_per_m2": -1.36, "asymmetry": 0.3, "isotope": "17O", "quadrupole_coupling_size_MHz": 0.842, "highest_NQR_line_MHz": 0.248}, "O3": {"Vzz_1e21_V_per_m2": 2.51, "asymmetry": 0.31, "isotope": "17O", "quadrupole_coupling_size_MHz": 1.55, "highest_NQR_line_MHz": 0.458}, "O4": {"Vzz_1e21_V_per_m2": -3.5, "asymmetry": 0.84, "isotope": "17O", "quadrupole_coupling_size_MHz": 2.17, "highest_NQR_line_MHz": 0.588}}}, "ground_state": {"method": "r²SCAN+U", "program": "dft", "energy_above_hull_meV_per_atom": 45, "magnetic_order": "antiferromagnetic"}, "notes_on_the_results": {"notes": ["By Löwdin's projections, Bi1's p orbital along the axis of Vzz holds 0.66 electrons, and the two across it 0.52 each on average; Bi2's p orbital along the axis of Vzz holds 0.62 electrons, and the two across it 0.52 each on average. These counts move charge from anions to cations, so they compare only between sites with like neighbours, and to about 0.03 electron. In our tests an imbalance of under 0.2 electron followed the gradient poorly.", "Where the asymmetry is near 1, Vzz's sign and axis say little.", "The remaining notes are on the crystal's structure and ground state.", "The electrons with a U may settle in several states, and this is the lowest that a search found in this cell."]}, "run_times": {"this_property": ["r²SCAN+U single point with electric field gradients (20 atoms, 144 k-points, spin-polarised, 800 eV cutoff): 85 s on 16 vCPUs (AMD EPYC).", "r²SCAN+U single point (20 atoms, 144 k-points, spin-polarised): 25 s on 16 vCPUs (AMD EPYC).", "Together these used 29 vCPU-minutes."]}}